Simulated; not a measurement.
{"material": "amorphous SiO₂/largely crystalline HfO₂ with an oxide layer of 50% In and 50% Sr", "family": "dipole layers between amorphous silica and largely crystalline hafnia", "design": {"dopant": "Sr", "codopant": "In", "share": 50}, "added_cations_1e14_per_cm2": {"In": 3.63, "Sr": 3.63}, "method": "Learned potentials made this structure. NEP89 quenched the two films, and PET-MAD relaxed them, and then, with every mass set to 25 u, melted the middle of the stack at 5000 K, held it at 3200 K for 4.5 ps, cooled it to 1400 K in 9 ps and then to 100 K, and relaxed it. r²SCAN at 500 eV (PAW, Γ point, dipole correction) then relaxed it for up to 12 steps, towards 0.12 eV/Å. Atoms tagged 0 stayed where the potentials put them, and those tagged 2 moved as one body. The undoped stacks' and crystalline oxides' values were calculated beforehand in the DFT code, with the same PAW files. A threshold shift is the vacuum step of a blank, which is the same stack with a layer of HfO₂, less this stack's.", "check_against_measurements": "This method missed its check: for six elements, differences between mean shifts were 0.32 V off, where 0.25 was allowed and predicting no change gives 0.44. That supports a large change's direction, and not its size. The other quantities are unchecked. No measured shift was compared for In. Measured with Sr alone, in other stacks: the most negative of five caps of unknown dose (Kirsch et al., Applied Physics Letters, 2008), whose shifts were 0.25 to 0.6 V in size (Sivasubramani et al., VLSI Symposium 2007).", "limits": "There is no silicon channel, gate metal or fixed charge, and the layer was put at the interface by hand. The potentials have no explicit long-range electrostatics. PET-MAD's energies favour large dipoles more than r²SCAN's do, so it probably exaggerates differences between layers. The slab's free faces can set its gap. The melt's height is fixed by an assumed volume for each oxide, which the added thickness mostly repeats.", "note": "This is one small glass. Its step scatters from glass to glass by 0.6 to 1.2 V, depending on the layer, so only the mean of many is a prediction. A state's shares are as the DFT code divides it among the atoms, and another division would give other shares.", "zero_of_the_shifts": "The blank only adds HfO₂ to HfO₂, which should shift nothing, yet its vacuum step lies 0.26 ± 0.05 V from that of the stack with no layer, for an unknown cause. So the zero of these shifts is unsure by about that much, and those from the blank were mostly more negative than the measured ones.", "threshold_shift_of_all_cells_V": {"mean": -0.814, "standard_error": 0.07, "cells": 127, "mean_from_the_stack_with_no_layer": -0.549}, "r2SCAN": {"vacuum_step_hafnia_less_silica_eV": -1.602, "slab_gap_eV": 2.666, "highest_filled_state_shares": {"O": 0.94, "Si": 0.03, "Hf": 0.0, "Sr": 0.02, "In": 0.0}, "lowest_empty_state_shares": {"O": 0.52, "Si": 0.02, "Hf": 0.05, "Sr": 0.02, "In": 0.38}, "threshold_shift_V": -0.293, "largest_force_left_eV_per_angstrom": 0.099, "dopants": {"In": {"effective_coordination_number": 4.77, "oxygen_bond_angstrom": 2.121, "share_of_its_oxygens_on_Si": 0.24, "share_of_its_oxygens_on_Hf": 0.76}, "Sr": {"effective_coordination_number": 5.35, "oxygen_bond_angstrom": 2.505, "share_of_its_oxygens_on_Si": 0.57, "share_of_its_oxygens_on_Hf": 0.52}}, "Si_O_Si_bridges": 41, "oxygens_on_one_Si": 15, "O_O_bonds": 0}, "structure_from_the_learned_potentials": {"cell_angstrom": [10.5, 10.5, 29.0], "elements": "O O O O Si Si O Si Si Si Si O O Si O O O O Si O O O Si O O O Si Si O Si Si Si Si O O O O Si O O O Si O Si O O O O Si O O O O O O Si Si O Si O O O O O Si O O O O Si O O Hf O O O O O O O O O O O O O O Hf O Hf O Hf O O Hf O O O O O Hf Hf O Hf O O O O O Hf O Hf Hf Hf O Hf O Hf O Hf O O O O O O Hf Hf Hf O Hf O O O Hf Hf Hf O O O O Hf Hf O Sr O O O O In In O O Sr In O In O Sr O O Sr", "tags": "111001101011111101001001001001000101011101111011100000110100111010100101112111121122211222112212121121212222222112221212121211122212112121121112111111111111111111", "positions_angstrom": [[1.157, 4.732, 11.175], [1.403, 4.02, 13.611], [8.11, 1.949, 16.355], [1.158, 9.436, 7.311], [10.282, 9.322, 8.117], [6.56, 5.583, 12.453], [8.7, 0.657, 18.234], [3.871, 9.848, 6.625], [9.077, 0.491, 16.581], [7.702, 5.45, 6.577], [3.981, 0.163, 9.527], [4.204, 6.982, 10.901], [0.902, 6.987, 9.906], [8.274, 6.264, 14.817], [2.969, 7.469, 13.238], [6.029, 4.079, 12.337], [6.388, 6.367, 6.378], [9.03, 0.626, 14.651], [8.786, 3.986, 8.97], [4.925, 8.612, 6.455], [10.272, 4.621, 9.066], [4.45, 1.598, 8.947], [5.206, 7.167, 7.138], [8.012, 0.414, 10.686], [5.641, 7.363, 8.703], [8.546, 9.056, 5.537], [3.943, 6.519, 12.443], [4.771, 2.083, 7.434], [7.656, 3.997, 5.842], [1.006, 5.453, 9.651], [1.164, 9.407, 5.699], [3.706, 4.853, 8.034], [9.131, 0.048, 5.94], [4.83, 4.966, 9.241], [3.899, 6.18, 7.098], [8.222, 3.591, 10.378], [9.299, 10.493, 7.57], [6.067, 2.682, 13.105], [1.854, 0.266, 13.045], [5.403, 6.455, 13.253], [9.624, 7.906, 7.657], [9.55, 10.402, 11.004], [3.518, 4.946, 12.371], [6.501, 0.161, 11.325], [5.327, 10.136, 10.302], [0.422, 7.996, 5.291], [2.683, 0.211, 10.566], [6.642, 6.16, 10.941], [5.372, 6.345, 9.921], [3.931, 3.467, 7.202], [6.352, 2.299, 7.301], [4.395, 0.877, 6.39], [0.125, 0.099, 5.234], [2.744, 9.601, 5.441], [8.174, 9.652, 16.436], [8.649, 2.229, 14.839], [9.46, 7.758, 6.021], [9.65, 9.46, 12.271], [7.792, 2.586, 6.648], [8.871, 6.288, 5.801], [0.172, 1.203, 11.227], [0.204, 0.674, 16.613], [7.933, 5.528, 13.335], [8.246, 1.367, 5.658], [1.786, 1.09, 11.651], [8.867, 2.793, 7.859], [9.87, 3.227, 14.847], [2.251, 5.004, 8.732], [7.91, 5.144, 8.182], [2.196, 4.069, 12.222], [3.472, 9.816, 8.213], [10.292, 9.624, 9.726], [7.48, 9.616, 14.324], [0.522, 5.706, 19.757], [1.506, 9.318, 23.764], [6.693, 9.617, 12.527], [8.668, 7.58, 18.096], [0.385, 2.53, 19.631], [3.247, 5.824, 20.077], [6.749, 5.82, 23.766], [3.266, 9.19, 20.003], [3.45, 7.431, 17.986], [1.821, 7.567, 21.947], [9.564, 9.323, 23.714], [9.56, 5.827, 23.721], [5.531, 2.905, 17.11], [5.755, 2.36, 19.756], [5.601, 0.57, 23.335], [4.351, 4.077, 21.753], [8.193, 5.823, 22.244], [6.114, 7.685, 17.969], [4.718, 7.509, 19.594], [4.351, 0.57, 21.748], [7.076, 4.072, 21.951], [7.396, 6.0, 18.122], [7.075, 0.571, 21.95], [3.356, 4.202, 18.026], [4.307, 5.83, 23.712], [8.469, 5.923, 20.043], [6.144, 0.46, 18.046], [5.605, 4.071, 23.338], [4.65, 0.51, 19.657], [7.075, 7.572, 21.953], [9.69, 4.102, 19.655], [1.824, 0.57, 21.946], [9.603, 0.571, 21.76], [9.563, 2.321, 23.715], [6.75, 9.322, 23.766], [1.821, 4.074, 21.941], [2.939, 9.319, 22.23], [4.308, 9.322, 23.703], [7.343, 9.267, 18.443], [0.719, 4.74, 15.378], [0.358, 0.569, 23.341], [9.602, 4.074, 21.761], [5.6, 7.571, 23.339], [8.35, 2.418, 20.129], [0.359, 4.07, 23.342], [5.749, 5.57, 19.312], [0.356, 7.568, 23.345], [0.597, 9.492, 19.347], [1.505, 5.816, 23.765], [8.534, 9.211, 20.097], [1.506, 2.323, 23.758], [5.803, 9.275, 19.896], [2.965, 1.929, 15.773], [7.225, 2.298, 18.363], [2.941, 5.821, 22.233], [8.191, 9.322, 22.242], [4.308, 2.322, 23.702], [2.204, 9.089, 18.125], [6.749, 2.321, 23.762], [5.106, 2.649, 14.389], [3.494, 0.32, 18.01], [8.193, 2.321, 22.241], [9.988, 7.598, 19.59], [2.94, 2.323, 22.228], [7.431, 5.707, 16.078], [3.272, 2.257, 20.099], [9.603, 7.568, 21.76], [0.674, 4.449, 17.38], [2.006, 5.782, 18.333], [4.48, 3.953, 19.67], [4.35, 7.57, 21.75], [1.917, 2.24, 17.977], [7.82, 7.765, 14.523], [2.395, 9.327, 16.093], [5.694, 9.947, 15.182], [9.886, 6.108, 14.975], [4.058, 3.816, 15.874], [10.032, 0.678, 19.803], [5.892, 1.518, 12.016], [2.469, 2.55, 11.722], [1.285, 8.376, 11.664], [4.871, 0.977, 16.276], [0.913, 7.464, 17.996], [1.646, 0.432, 15.055], [8.226, 4.091, 18.178], [4.135, 7.766, 15.414], [2.684, 5.399, 15.744], [7.642, 2.579, 13.648], [9.562, 3.687, 12.149]]}, "structure_after_r2SCAN": {"cell_angstrom": [10.5, 10.5, 29.0], "elements": "O O O O Si Si O Si Si Si Si O O Si O O O O Si O O O Si O O O Si Si O Si Si Si Si O O O O Si O O O Si O Si O O O O Si O O O O O O Si Si O Si O O O O O Si O O O O Si O O Hf O O O O O O O O O O O O O O Hf O Hf O Hf O O Hf O O O O O Hf Hf O Hf O O O O O Hf O Hf Hf Hf O Hf O Hf O Hf O O O O O O Hf Hf Hf O Hf O O O Hf Hf Hf O O O O Hf Hf O Sr O O O O In In O O Sr In O In O Sr O O Sr", "tags": "111001101011111101001001001001000101011101111011100000110100111010100101112111121122211222112212121121212222222112221212121211122212112121121112111111111111111111", "positions_angstrom": [[1.336, 4.507, 11.182], [1.626, 3.784, 13.635], [8.348, 1.533, 16.108], [1.158, 9.436, 7.311], [10.282, 9.322, 8.117], [6.774, 5.301, 12.258], [9.137, 0.206, 17.91], [3.871, 9.848, 6.625], [9.493, 0.138, 16.242], [7.702, 5.45, 6.577], [4.039, 0.128, 9.487], [4.316, 6.815, 10.932], [0.909, 6.859, 10.167], [8.548, 5.983, 14.532], [3.203, 7.144, 13.323], [6.232, 3.797, 12.199], [6.388, 6.367, 6.378], [9.498, 0.437, 14.421], [8.786, 3.986, 8.97], [4.925, 8.612, 6.455], [10.285, 4.568, 9.186], [4.45, 1.598, 8.947], [5.206, 7.167, 7.138], [8.068, 0.31, 10.668], [5.641, 7.363, 8.703], [8.546, 9.056, 5.537], [4.134, 6.236, 12.438], [4.771, 2.083, 7.434], [7.656, 3.997, 5.842], [1.062, 5.362, 9.748], [1.164, 9.407, 5.699], [3.706, 4.853, 8.034], [9.131, 0.048, 5.94], [4.87, 4.916, 9.187], [3.899, 6.18, 7.098], [8.21, 3.543, 10.36], [9.299, 10.493, 7.57], [6.334, 2.431, 13.002], [1.922, -0.133, 12.917], [5.637, 6.12, 13.156], [9.624, 7.906, 7.657], [9.568, 10.244, 10.992], [3.715, 4.66, 12.311], [6.547, -0.069, 11.246], [5.399, 10.038, 10.162], [0.422, 7.996, 5.291], [2.752, 0.083, 10.496], [6.761, 5.997, 10.802], [5.446, 6.274, 9.875], [3.931, 3.467, 7.202], [6.352, 2.299, 7.301], [4.395, 0.877, 6.39], [0.125, 0.099, 5.234], [2.744, 9.601, 5.441], [8.695, 9.242, 16.034], [8.913, 1.971, 14.648], [9.46, 7.758, 6.021], [9.517, 9.3, 12.306], [7.792, 2.586, 6.648], [8.871, 6.288, 5.801], [0.22, 0.982, 11.275], [0.615, 0.386, 16.37], [8.203, 5.248, 13.057], [8.246, 1.367, 5.658], [1.856, 0.826, 11.617], [8.867, 2.793, 7.859], [9.959, 3.144, 14.734], [2.251, 5.004, 8.732], [7.91, 5.144, 8.182], [2.364, 3.824, 12.224], [3.472, 9.816, 8.213], [10.291, 9.488, 9.74], [7.975, 9.319, 13.908], [1.041, 5.32, 19.54], [2.049, 8.842, 23.43], [6.78, 9.261, 12.303], [9.133, 7.124, 17.751], [0.893, 2.074, 19.402], [3.778, 5.383, 19.754], [7.292, 5.344, 23.433], [3.787, 8.734, 19.69], [3.932, 6.993, 17.677], [2.364, 7.092, 21.613], [10.107, 8.847, 23.38], [10.103, 5.352, 23.388], [5.852, 2.644, 17.191], [6.296, 1.845, 19.61], [6.144, 0.095, 23.001], [4.894, 3.602, 21.42], [8.736, 5.348, 21.911], [6.579, 7.248, 17.595], [5.221, 7.042, 19.272], [4.894, 0.095, 21.415], [7.62, 3.597, 21.617], [7.858, 5.538, 17.83], [7.619, 0.096, 21.617], [3.678, 3.724, 17.792], [4.85, 5.354, 23.378], [8.984, 5.472, 19.694], [6.616, 0.043, 17.744], [6.148, 3.596, 23.005], [5.16, 0.03, 19.348], [7.618, 7.096, 21.619], [10.257, 3.685, 19.268], [2.367, 0.095, 21.613], [10.146, 0.096, 21.427], [10.106, 1.846, 23.382], [7.293, 8.846, 23.433], [2.364, 3.598, 21.607], [3.482, 8.844, 21.897], [4.851, 8.847, 23.37], [7.842, 8.815, 18.083], [0.887, 4.542, 15.323], [0.901, 0.094, 23.008], [10.145, 3.598, 21.428], [6.144, 7.095, 23.005], [8.904, 1.955, 19.807], [0.902, 3.595, 23.008], [6.233, 5.13, 19.004], [0.899, 7.093, 23.011], [1.095, 9.049, 19.028], [2.048, 5.341, 23.431], [9.04, 8.758, 19.745], [2.049, 1.848, 23.424], [6.333, 8.801, 19.552], [3.421, 1.574, 15.521], [7.703, 1.864, 18.17], [3.484, 5.346, 21.9], [8.734, 8.846, 21.909], [4.851, 1.847, 23.369], [2.69, 8.632, 17.829], [7.293, 1.846, 23.429], [5.597, 2.5, 14.427], [3.984, -0.137, 17.697], [8.736, 1.846, 21.907], [10.461, 7.148, 19.264], [3.483, 1.847, 21.895], [7.807, 5.29, 15.778], [3.796, 1.773, 19.753], [10.146, 7.093, 21.427], [0.896, 4.032, 17.301], [2.486, 5.374, 18.079], [5.013, 3.426, 19.289], [4.893, 7.094, 21.417], [2.366, 1.745, 17.744], [7.92, 7.436, 14.266], [2.829, 8.914, 15.824], [6.225, 9.809, 14.867], [10.178, 5.981, 14.663], [4.328, 3.526, 15.741], [10.504, 0.227, 19.458], [5.924, 1.226, 12.035], [2.535, 2.277, 11.784], [1.236, 7.991, 12.101], [5.373, 0.726, 16.061], [1.365, 7.017, 17.669], [2.107, 0.076, 14.916], [8.675, 3.642, 17.877], [4.874, 7.63, 15.216], [2.854, 5.046, 15.757], [7.934, 2.191, 13.385], [9.748, 3.401, 11.964]]}, "run_times": ["melt and quench of 2 cells with the learned potential PET-MAD, 64 runs (162 atoms): 3,182 to 5,678 s each on 4 vCPUs (AMD EPYC, Intel Xeon).", "r²SCAN relaxation, 128 runs (162 atoms): 132 to 921 s each on 16 vCPUs (AMD EPYC, Intel Xeon).", "HSE06 single point, 4 runs (162 atoms): 503 to 770 s each on 16 vCPUs (AMD EPYC)."]}